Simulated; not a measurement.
{"formula": "Nb2O5", "space_group": "C2/c", "property": "a dopant's or impurity's charge states, levels and formation energy", "of": {"defect": "V on Nb's site"}, "series": ["Guests on Nb's site in Nb2O5 (C2/c)", "V on Nb's site in different crystals"], "results": {"r²SCAN": {"method": {"name": "r²SCAN supercell at one k-point, searched from several starting structures in PBEsol, corrected for its size, and set against HSE06's band edges, with the energies of the states that are stable or nearly so from a larger supercell of 168 atoms", "program": "VASP 6.6.1 for the supercells and the alignment of the band edges, and our DFT code for the host's permittivities, gap in HSE06 and competing phases, with our own scripts for the search, the relaxations and the size correction", "known_error": "As it's run here, against 45 measured levels of 3d metals on a site (19 in Si or Ge), this method was 0.21 eV off on average, or 17% of the gap (101% at worst), and mostly too high, where guessing mid-gap is 24% off. Any that it didn't find in the gap (8) count as at its edge. That missed our pass mark, since it often mistook the change from one guest to another. As it's run here, 30 levels of 3d metals were 0.19 eV from measured ones on average, or 22% of their mean depth, and mostly too high. Any that it didn't find in the gap (1) count as at its edge. The tests of the method as it's run here weren't blind: the calculation, and our rules for which values count, were refined after results on those cases had been seen, though nothing was fitted to them. With earlier builds and no larger supercell, a blind test passed our mark on 28 levels of Ti to Cu, nearly all in tetrahedral semiconductors, whose depths were 0.18 eV from measured ones on average (21% of the mean depth), though both in gaps of over 3.5 eV were 0.8 eV too high. Formation energies were checked only for 8 interstitial 3d metals in Si, and were 0.43 eV (16%) from measured ones on average, and mostly too low.", "formation_energies": "They are VASP's, all raised by 0.51 eV, which is our DFT code's difference from it on single points at a charge of 0, each with its own elements. That is because VASP's PAW files here are lighter. The codes' difference can change with the guest's valence and bonds, so at another charge most of that shift may not apply."}, "values": {"host_band_gap_in_HSE06_eV": 4.06, "stable_charges": [0, -1, -2, -3], "further_charges_may_be_stable": true, "transition_levels": [{"charges": "0/-1", "above_valence_band_eV": 2.91, "below_conduction_band_eV": 1.15}, {"charges": "-1/-2", "above_valence_band_eV": 3.47, "below_conduction_band_eV": 0.59}, {"charges": "-2/-3", "above_valence_band_eV": 3.87, "below_conduction_band_eV": 0.19}], "formation_energy_with_fermi_level_at_valence_band_top_eV": {"0": 0.91, "-1": 3.82, "-2": 7.28, "-3": 11.15}, "formation_energy_with_fermi_level_in_mid_gap_eV": 0.91, "growth_for_these_energies": {"favours_the_defect": "most", "chemical_potentials_from_elements_at_0_K_eV": {"V": -3.28, "Nb": -4.18}, "in_equilibrium_with": ["solid Nb₉VO₂₅ (structure from our own calculations)"]}, "unpaired_electrons": {"0": 0, "-1": 1, "-2": 2, "-3": 3}, "capture_of_a_carrier": {"charge_before": -1, "captures": "hole", "zero_phonon_line_eV": 2.91, "relaxation_energy_eV": 0.79, "mean_phonon_energy_meV": 82, "huang_rhys_factor": 9.6, "classical_barrier_to_nonradiative_capture_eV": 1.42, "emission_peak_if_radiative_eV": 2.12, "emission_width_at_300_K_eV": 0.63}}, "bader_charges": {"method": "Bader's partition of r²SCAN's density in our DFT code, on VASP's structures and spins, in units of e. They are usually much smaller than formal charges.", "by_the_cell's_charge": {"+4": {"guest": 2.31, "atom_that_it_replaces": 2.88, "nearest_neighbours": [{"element": "O", "count": 4, "mean_charge": -0.9, "in_the_perfect_crystal": -1.17}]}, "+2": {"guest": 2.33, "atom_that_it_replaces": 2.88, "nearest_neighbours": [{"element": "O", "count": 4, "mean_charge": -0.91, "in_the_perfect_crystal": -1.13}]}, "0": {"guest": 2.36, "atom_that_it_replaces": 2.88, "nearest_neighbours": [{"element": "O", "count": 4, "mean_charge": -1.02, "in_the_perfect_crystal": -1.13}]}, "−1": {"guest": 2.2, "atom_that_it_replaces": 2.88, "nearest_neighbours": [{"element": "O", "count": 5, "mean_charge": -1.1, "in_the_perfect_crystal": -1.15}]}, "−2": {"guest": 2.04, "atom_that_it_replaces": 2.88, "nearest_neighbours": [{"element": "O", "count": 6, "mean_charge": -1.15, "in_the_perfect_crystal": -1.17}]}, "−3": {"guest": 1.9, "atom_that_it_replaces": 2.88, "nearest_neighbours": [{"element": "O", "count": 6, "mean_charge": -1.16, "in_the_perfect_crystal": -1.17}]}}}, "second_code": {"method": "Our DFT code repeated the stable states in r²SCAN as single points on VASP's structures and spins, with its own PAW files and its own energies of the elements. It then searched each for a lower electronic state, with the spin free and the atoms held. The structures, the band edges, any change in a larger supercell and any hydrogen-like estimate are taken from the first calculation, so those aren't checked.", "levels_above_valence_band": {"(0/−1)": {"VASP_eV": 2.91, "dft_eV": 2.87, "difference_as_percent_of_the_gap": -1.1}, "(−1/−2)": {"VASP_eV": 3.47, "dft_eV": 3.45, "difference_as_percent_of_the_gap": -0.4}, "(−2/−3)": {"VASP_eV": 3.87, "dft_eV": 3.89, "difference_as_percent_of_the_gap": 0.7}}, "formation_energy_from_the_elements_in_mid_gap": {"dft_eV": 1.81, "difference_as_percent": 39.2}, "search_by_charge": {"+4": "It found no state more than 0.05 eV lower.", "+2": "It found no state more than 0.05 eV lower.", "0": "It found no state more than 0.05 eV lower.", "−1": "It found no state more than 0.05 eV lower.", "−2": "It found no state more than 0.05 eV lower.", "−3": "It found no state more than 0.05 eV lower."}}, "g0w0": {"method": "Our DFT code ran G₀W₀ from r²SCAN, without spin–orbit coupling, on the host's own cell, with a k-mesh of 3×3×3, and on the defect's closed shells, with the supercell's 70 sites and one k-point. A closed shell's quasiparticle gives the level with the atoms held, and our own code corrects that for the cell's size, taking its charge as a point. VASP's energy of the relaxation that follows is added where an electron leaves, and subtracted where one arrives. A level that takes several electrons at once is the mean of its steps. These levels weren't converged in the cell's size or checked against measurements, and a d or f level can depend strongly on the functional from which G₀W₀ starts.", "host's_gap_eV": 4.08, "levels": {"(0/−1)": {"r²SCAN's_level_as_percent_of_HSE06's_gap": 72, "G₀W₀'s_level_above_its_valence_band_eV": 2.79, "as_percent_of_its_gap": 68, "steps": [{"from_charge": 0, "to_charge": -1, "G₀W₀'s_level_with_the_atoms_held_eV": 3.5, "r²SCAN's_relaxation_energy_eV": 0.79, "change_in_a_larger_supercell_eV": 0.07}]}}}}, "HSE06": {"method": {"name": "HSE06 supercell at one k-point, with the atoms relaxed from where r²SCAN left them after a search in PBEsol, and corrected for its size, with r²SCAN's changes of energy in a larger supercell of 168 atoms", "program": "Our DFT code, after the semilocal runs in VASP 6.6.1, with our own scripts for the search, the relaxations and the size correction", "known_error": "As it's run here, against 45 measured levels of 3d metals on a site (19 in Si or Ge), this method was 0.18 eV off on average, or 16% of the gap (101% at worst), where guessing mid-gap is 24% off. Any that it didn't find in the gap (7) count as at its edge. That missed our pass mark, since it often mistook the change from one guest to another. As it's run here, 30 levels of 3d metals were 0.18 eV from measured ones on average, or 21% of their mean depth. Any that it didn't find in the gap (5) count as at its edge. The tests of the method as it's run here weren't blind: the calculation, and our rules for which values count, were refined after results on those cases had been seen, though nothing was fitted to them."}, "values": {"host_band_gap_eV": 4.08, "stable_charges": [2, 0, -1, -2], "further_charges_may_be_stable": true, "transition_levels": [{"charges": "+2/0", "above_valence_band_eV": 1.21, "below_conduction_band_eV": 2.87}, {"charges": "0/-1", "above_valence_band_eV": 2.38, "below_conduction_band_eV": 1.7}, {"charges": "-1/-2", "above_valence_band_eV": 3.18, "below_conduction_band_eV": 0.9}], "capture_of_a_carrier": {"charge_before": -1, "captures": "hole", "zero_phonon_line_eV": 2.38, "relaxation_energy_eV": 1.12, "mean_phonon_energy_meV": 82, "huang_rhys_factor": 13.6, "classical_barrier_to_nonradiative_capture_eV": 0.36, "emission_peak_if_radiative_eV": 1.27, "emission_width_at_300_K_eV": 0.74}}}, "DD-RSH-CAM": {"method": {"name": "DD-RSH-CAM supercell at one k-point, with the atoms relaxed from where r²SCAN left them after a search in PBEsol, and corrected for its size, with r²SCAN's changes of energy in a larger supercell of 168 atoms", "program": "Our DFT code, after the semilocal runs in VASP 6.6.1, with our own scripts for the search, the relaxations and the size correction", "known_error": "As it's run here, against 42 measured levels of 3d metals on a site (19 in Si or Ge), this method was 0.23 eV off on average, or 19% of the gap (89% at worst), where guessing mid-gap is 24% off. Any that it didn't find in the gap (7) count as at its edge. That missed our pass mark, since it often mistook the change from one guest to another. It gave no value for 3 more. As it's run here, 27 levels of 3d metals were 0.44 eV from measured ones on average, or 51% of their mean depth. We count that as a miss. Any that it didn't find in the gap (7) count as at its edge. It gave no value for 3 more, which may be the harder ones. The tests of the method as it's run here weren't blind: the calculation, and our rules for which values count, were refined after results on those cases had been seen, though nothing was fitted to them."}, "values": {"host_band_gap_eV": 4.82, "stable_charges": null, "transition_levels": [{"charges": "+3/+2", "above_valence_band_eV": null, "below_conduction_band_eV": null}, {"charges": "+2/0", "above_valence_band_eV": null, "below_conduction_band_eV": null}, {"charges": "0/-1", "above_valence_band_eV": null, "below_conduction_band_eV": null}, {"charges": "-1/-2", "above_valence_band_eV": null, "below_conduction_band_eV": null}]}}}, "formation_energy_from_the_elements_in_mid_gap": {"about": "The guest comes from its element at 0 K, and any atom that it replaces returns to its own, so no compound limits their chemical potentials. The Fermi level is in the middle of HSE06's gap, and each method has its own lowest charge there. The elements have r²SCAN's structures and magnetic orders in each method, but for weak moments and moves worth under 0.05 eV, and any change that r²SCAN found in a larger supercell is added in each. Unless it's noted otherwise, the r²SCAN and rev-vdW-DF2 values are VASP's, shifted by our DFT code's difference from it on single points in r²SCAN. The HSE06 value comes from the same code and supercells as its levels, with no dispersion forces. The rev-vdW-DF2 value comes from single points in VASP on r²SCAN's structures and spins, at each charge within 0.5 eV of the lowest in r²SCAN. HSE06's and rev-vdW-DF2's formation energies haven't been checked against measurements. HSE06's value rests on elemental Nb and V, and a hybrid is poorly suited to a metal with partly filled d bands. The shift of VASP's values is 0.51 eV upwards.", "r²SCAN": {"program": "VASP, shifted towards our DFT code", "charge": 0, "energy_eV": 1.81}, "HSE06": {"program": "our DFT code", "charge": 0, "energy_eV": 1.92, "by_charge_with_fermi_level_at_valence_band_top_eV": {"+2": -0.5, "0": 1.92, "−1": 4.3, "−2": 7.48}}, "rev-vdW-DF2": {"program": "VASP, shifted towards our DFT code", "charge": 0, "energy_eV": 1.68}, "agreement": {"on_the_sign": "they agree", "spread_eV": 0.24, "spread_as_percent_of_the_mean_size": 13}}, "explaining_quantities": {"about": "These are for the first supercell, and the charges that came out stable, except those whose energy is only an estimate. Each functional relaxes from the last one's structure, and stops once it's predicted to gain under 8 meV more (16 in r²SCAN, after its first step), so distances may be a few hundredths of an Å off its own minimum, or still the last one's. One k-point can split bonds that should be equal, by as much as 6% for a soft centre in a narrow gap, and so a splitting of that size doesn't show a real distortion. A guest's move off its site may be false too. Orbitals are Kohn–Sham ones at the supercell's one k-point, which misses the band edges, and count from that functional's own valence-band top with no correction for the cell's charge, so they aren't transition levels. The nearest atoms needn't all be bonded.", "host_band_edges_on_r²SCAN's_structure_with_the_mean_potentials_aligned": {"r²SCAN": {"valence_band_top_eV": 0.0, "conduction_band_bottom_eV": 3.01}, "HSE06": {"valence_band_top_eV": -0.7, "conduction_band_bottom_eV": 3.36}}, "host_static_permittivity_in_r²SCAN_principal_values": [17.1, 30.3, 58.0], "r²SCAN": {"moments_and_shares": "within VASP's atomic spheres", "nearest_atoms_of_the_replaced_atom_Å": {"O": [1.82, 1.93, 1.96, 2.06, 2.13, 2.23]}, "by_charge": {"+4": {"is_settled": false, "nearest_atoms_Å": {"O": [1.63, 1.71, 1.82, 1.93, 2.07, 2.42]}, "guest_off_its_site_Å": 0.4, "largest_move_of_a_host_atom_Å": 1.36, "the_cell's_moment_μB": 0, "highest_filled_orbital": {"eV": -0.01, "percent_on_the_guest": 0}, "lowest_empty_orbital": {"eV": 2.84, "percent_on_the_guest": 22}}, "+2": {"is_settled": false, "nearest_atoms_Å": {"O": [1.66, 1.75, 1.77, 1.98, 2.07, 2.36]}, "guest_off_its_site_Å": 0.16, "largest_move_of_a_host_atom_Å": 0.73, "the_cell's_moment_μB": 0, "highest_filled_orbital": {"eV": -0.02, "percent_on_the_guest": 0}, "lowest_empty_orbital": {"eV": 2.88, "percent_on_the_guest": 48}}, "0": {"no_atom_moved_in_this_functional": true, "nearest_atoms_Å": {"O": [1.67, 1.8, 1.83, 1.99, 2.05, 2.22]}, "guest_off_its_site_Å": 0.04, "largest_move_of_a_host_atom_Å": 0.17, "the_cell's_moment_μB": 0, "highest_filled_orbital": {"eV": -0.08, "percent_on_the_guest": 0}, "lowest_empty_orbital": {"eV": 2.52, "percent_on_the_guest": 64}}, "-1": {"nearest_atoms_Å": {"O": [1.67, 1.92, 1.97, 1.99, 2.03, 2.21]}, "guest_off_its_site_Å": 0.11, "largest_move_of_a_host_atom_Å": 0.13, "the_cell's_moment_μB": 1, "moment_on_the_guest_μB": 0.95, "highest_filled_orbital": {"eV": 1.84, "percent_on_the_guest": 74}, "lowest_empty_orbital": {"eV": 2.95, "percent_on_the_guest": 46}}, "-2": {"nearest_atoms_Å": {"O": [1.83, 1.94, 1.97, 2.05, 2.05, 2.14]}, "guest_off_its_site_Å": 0.13, "largest_move_of_a_host_atom_Å": 0.17, "the_cell's_moment_μB": 2, "moment_on_the_guest_μB": 1.62, "highest_filled_orbital": {"eV": 2.39, "percent_on_the_guest": 70}, "lowest_empty_orbital": {"eV": 3.03, "percent_on_the_guest": 33}}, "-3": {"nearest_atoms_Å": {"O": [1.91, 1.95, 1.97, 2.05, 2.06, 2.11]}, "guest_off_its_site_Å": 0.16, "largest_move_of_a_host_atom_Å": 0.23, "the_cell's_moment_μB": 3, "moment_on_the_guest_μB": 1.98, "highest_filled_orbital": {"eV": 2.84, "percent_on_the_guest": 57}, "lowest_empty_orbital": {"eV": 3.07, "percent_on_the_guest": 3}}}}, "HSE06": {"moments_and_shares": "Hirshfeld's and Voronoi's, in our DFT code", "nearest_atoms_of_the_replaced_atom_Å": {"O": [1.78, 1.91, 1.94, 2.07, 2.12]}, "by_charge": {"+4": {"is_settled": false, "nearest_atoms_Å": {"O": [1.59, 1.7, 1.81, 1.91, 2.08]}, "guest_off_its_site_Å": 0.41, "largest_move_of_a_host_atom_Å": 1.37, "the_cell's_moment_μB": 0, "highest_filled_orbital": {"eV": -0.04, "percent_on_the_guest": 0}, "lowest_empty_orbital": {"eV": 4.17, "percent_on_the_guest": 29}}, "+2": {"nearest_atoms_Å": {"O": [1.75, 1.77, 1.95, 2.05]}, "guest_off_its_site_Å": 0.21, "largest_move_of_a_host_atom_Å": 0.71, "the_cell's_moment_μB": 0, "highest_filled_orbital": {"eV": -0.04, "percent_on_the_guest": 0}, "lowest_empty_orbital": {"eV": 4.15, "percent_on_the_guest": 28}}, "0": {"nearest_atoms_Å": {"O": [1.61, 1.79, 1.8, 2.03, 2.09]}, "guest_off_its_site_Å": 0.03, "largest_move_of_a_host_atom_Å": 0.15, "the_cell's_moment_μB": 0, "highest_filled_orbital": {"eV": -0.11, "percent_on_the_guest": 0}, "lowest_empty_orbital": {"eV": 3.78, "percent_on_the_guest": 54}}, "-1": {"nearest_atoms_Å": {"O": [1.63, 1.95, 1.99, 2.04, 2.07]}, "guest_off_its_site_Å": 0.1, "largest_move_of_a_host_atom_Å": 0.12, "the_cell's_moment_μB": 1, "moment_on_the_guest_μB": 0.97, "highest_filled_orbital": {"eV": 0.91, "percent_on_the_guest": 59}, "lowest_empty_orbital": {"eV": 4.22, "percent_on_the_guest": 14}}, "-2": {"nearest_atoms_Å": {"O": [1.9, 1.98, 1.99, 2.06, 2.09, 2.1]}, "guest_off_its_site_Å": 0.17, "largest_move_of_a_host_atom_Å": 0.22, "the_cell's_moment_μB": 2, "moment_on_the_guest_μB": 1.77, "highest_filled_orbital": {"eV": 1.56, "percent_on_the_guest": 67}, "lowest_empty_orbital": {"eV": 4.24, "percent_on_the_guest": 2}}}}, "DD-RSH-CAM": {"moments_and_shares": "Hirshfeld's and Voronoi's, in our DFT code", "nearest_atoms_of_the_replaced_atom_Å": {"O": [1.77, 1.9, 1.94, 2.06, 2.12]}, "by_charge": {"+4": {"is_settled": false, "nearest_atoms_Å": {"O": [1.69, 1.79, 1.88, 2.08]}, "guest_off_its_site_Å": 0.43, "largest_move_of_a_host_atom_Å": 1.36, "the_cell's_moment_μB": 0, "highest_filled_orbital": {"eV": -0.05, "percent_on_the_guest": 0}, "lowest_empty_orbital": {"eV": 5.03, "percent_on_the_guest": 13}}, "+3": {"is_settled": false, "nearest_atoms_Å": {"O": [1.69, 1.7, 1.72, 1.93, 2.02]}, "guest_off_its_site_Å": 0.63, "largest_move_of_a_host_atom_Å": 1.4, "the_cell's_moment_μB": 1, "moment_on_the_guest_μB": -0.04, "highest_filled_orbital": {"eV": -0.11, "percent_on_the_guest": 1}, "lowest_empty_orbital": {"eV": 4.2, "percent_on_the_guest": 22}}, "+2": {"is_settled": false, "nearest_atoms_Å": {"O": [1.74, 1.76, 1.91, 2.02]}, "guest_off_its_site_Å": 0.23, "largest_move_of_a_host_atom_Å": 0.71, "the_cell's_moment_μB": 0, "highest_filled_orbital": {"eV": -0.04, "percent_on_the_guest": 0}, "lowest_empty_orbital": {"eV": 4.97, "percent_on_the_guest": 6}}, "0": {"is_settled": false, "nearest_atoms_Å": {"O": [1.59, 1.77, 1.79, 2.02, 2.08]}, "guest_off_its_site_Å": 0.03, "largest_move_of_a_host_atom_Å": 0.15, "the_cell's_moment_μB": 0, "highest_filled_orbital": {"eV": -0.11, "percent_on_the_guest": 0}, "lowest_empty_orbital": {"eV": 4.72, "percent_on_the_guest": 46}}, "-1": {"is_settled": false, "nearest_atoms_Å": {"O": [1.63, 1.95, 1.98, 2.04, 2.06]}, "guest_off_its_site_Å": 0.1, "largest_move_of_a_host_atom_Å": 0.12, "the_cell's_moment_μB": 1, "moment_on_the_guest_μB": 1.02, "highest_filled_orbital": {"eV": 0.14, "percent_on_the_guest": 27}, "lowest_empty_orbital": {"eV": 5.01, "percent_on_the_guest": 3}}, "-2": {"is_settled": false, "nearest_atoms_Å": {"O": [1.92, 1.99, 1.99, 2.06, 2.08, 2.12]}, "guest_off_its_site_Å": 0.17, "largest_move_of_a_host_atom_Å": 0.23, "the_cell's_moment_μB": 2, "moment_on_the_guest_μB": 1.81, "highest_filled_orbital": {"eV": 0.63, "percent_on_the_guest": 51}, "lowest_empty_orbital": {"eV": 5.01, "percent_on_the_guest": 0}}, "-4": {"is_settled": false, "nearest_atoms_Å": {"O": [1.94, 1.97, 1.99, 2.06, 2.06, 2.07]}, "guest_off_its_site_Å": 0.18, "largest_move_of_a_host_atom_Å": 0.25, "the_cell's_moment_μB": 4, "moment_on_the_guest_μB": 1.82, "highest_filled_orbital": {"eV": 3.43, "percent_on_the_guest": 0}, "lowest_empty_orbital": {"eV": 5.08, "percent_on_the_guest": 2}}}}}, "structure": {"host": {"relaxed_in": "r²SCAN", "relaxed_by": "our DFT code", "cell": {"a": 12.795, "b": 4.893, "c": 5.577, "beta": 104.55}, "sites": [["Nb", "8f", 0.1403, 0.2423, 0.2512], ["O", "4e", 0, 0.1056, 0.25], ["O", "8f", 0.1099, 0.4453, 0.9734], ["O", "8f", 0.2055, 0.07, 0.6279]], "starting_structure": "a measured one from the Crystallography Open Database"}, "defect_in_r²SCAN": {"supercell_vectors_Å": [[6.397, -7.339, 0.03], [-7.823, -2.446, 5.362], [-4.971, -7.339, -5.421]], "the_16_nearest_atoms_from_the_guest_by_charge_Å": {"+4, not settled": [["O", -0.32, 0.9, -1.32], ["O", 0.68, -1.49, -0.5], ["O", 1.32, 0.91, 0.85], ["O", -1.79, -0.49, 0.54], ["O", -1.18, 0.2, 1.69], ["O", -0.23, -0.77, 2.29], ["O", 2.16, 1.62, -1.79], ["O", -1.4, -1.67, -2.42], ["O", 2.35, -1.43, 1.74], ["O", 0.65, 3.28, -0.42], ["O", 3.19, -0.92, -0.91], ["Nb", 1.85, 0.09, 2.94], ["Nb", 0.41, -2.4, -2.55], ["O", 1.41, -0.81, -3.14], ["Nb", 2.55, -2.47, 0.22], ["Nb", 2.55, 2.47, 0.2]], "+2, not settled": [["O", -0.01, 0.95, -1.36], ["O", -1.66, -0.53, 0.17], ["O", 0.98, -1.39, -0.5], ["O", 0.01, 1.59, 1.18], ["O", 1.42, 1.17, 0.94], ["O", 0.34, -0.78, 2.2], ["O", -1.06, -1.58, -2.56], ["O", -2.84, 1.63, -1.02], ["O", 2.83, -1.29, 1.61], ["O", 2.49, 1.68, -1.83], ["Nb", -3.54, 0.07, 0.13], ["Nb", 0.73, -2.3, -2.61], ["Nb", 2.1, 0.07, 2.92], ["O", -0.7, -3.3, 1.3], ["O", 1.02, 3.43, -0.54], ["Nb", -0.7, -2.27, 2.81]], "0": [["O", -0.03, 0.92, -1.39], ["O", -1.68, -0.64, 0.02], ["O", 0.94, -1.46, -0.58], ["O", -0.68, 1.46, 1.17], ["O", 1.74, 0.86, 0.67], ["O", 0.29, -0.84, 2.04], ["O", -1.13, -1.65, -2.7], ["Nb", 2.06, 0.06, 2.71], ["O", -2.89, 1.53, -1.16], ["O", 0.97, 3.32, -0.63], ["Nb", -3.54, -0.03, 0.0], ["O", 2.82, -1.47, 1.57], ["O", 2.47, 1.6, -2.0], ["Nb", 0.66, -2.36, -2.68], ["Nb", -0.73, -2.35, 2.69], ["Nb", 2.77, 2.4, 0.05]], "-1": [["O", -0.03, 0.85, -1.44], ["O", -1.76, -0.76, 0.01], ["O", -0.74, 1.42, 1.14], ["O", 0.96, -1.61, -0.67], ["O", 1.75, 0.81, 0.64], ["O", 0.26, -0.9, 2.0], ["Nb", 2.04, -0.01, 2.68], ["O", -1.16, -1.71, -2.74], ["O", 0.95, 3.26, -0.65], ["O", -2.91, 1.45, -1.19], ["Nb", -3.5, -0.14, -0.03], ["O", 2.79, -1.55, 1.55], ["O", 2.46, 1.54, -2.03], ["Nb", 2.75, 2.34, 0.01], ["Nb", 0.63, -2.4, -2.66], ["Nb", 2.68, -2.49, -0.01]], "-2": [["O", 0.01, 0.91, -1.59], ["O", -1.79, -0.74, -0.1], ["O", -0.75, 1.48, 1.06], ["O", 1.78, 0.85, 0.58], ["O", 1.0, -1.62, -0.77], ["O", 0.27, -0.88, 1.93], ["Nb", 2.04, 0.02, 2.6], ["O", -1.15, -1.69, -2.83], ["O", 2.79, -1.52, 1.46], ["O", -2.91, 1.48, -1.27], ["O", 0.97, 3.3, -0.72], ["Nb", -3.52, -0.12, -0.12], ["Nb", -0.74, -2.41, 2.59], ["Nb", 0.6, 2.34, -2.7], ["Nb", 2.75, 2.37, -0.07], ["O", 2.51, 1.57, -2.12]], "-3": [["O", -0.02, 0.96, -1.65], ["O", -1.81, -0.72, -0.17], ["O", -0.75, 1.5, 1.03], ["O", 1.01, -1.58, -0.84], ["O", 1.78, 0.89, 0.52], ["O", 0.27, -0.86, 1.91], ["Nb", 2.02, 0.06, 2.55], ["O", 2.79, -1.47, 1.41], ["O", -1.16, -1.65, -2.88], ["Nb", -3.51, -0.08, -0.19], ["O", -2.91, 1.52, -1.34], ["O", 0.96, 3.34, -0.78], ["Nb", -0.76, -2.39, 2.55], ["Nb", 2.68, -2.43, -0.15], ["Nb", 0.57, 2.33, -2.72], ["O", -0.81, -3.4, 1.04]]}}}, "notes": {"on all the methods": ["Charges from +4 to −4 were calculated, in a supercell of 70 atoms whose images lie 9.7 Å apart. There, at one mean-value k-point, away from Γ, VASP relaxed 161 defect structures with PBEsol, and then, with r²SCAN, the best at each charge that the defect held. A relaxation stops, often at its first step in the second functional, once it is predicted to gain under 4 meV more in the first or 8 meV in the second (16 after its first step), and that gain is counted. One that runs out of steps may have up to 50 meV left. The size correction (after Kumagai and Oba) uses a static permittivity of 17 to 58 by axis. Of the structures in PBEsol, 52 began from random distortions, at charges of +4, +3, +2, 0, −1, −2 and −3, and 32 of these came to no usable end. Where PBEsol left other forms near the best there, the lowest few were relaxed in r²SCAN too. Last, three in PBEsol began from the best structure of a nearby charge. That stage, with its finds carried to nearby charges, lowered the first supercell's own state by 0.12 eV at +3. Since the first supercell's size can decide between close structures, four more of them, at charges of +4 and +3, were relaxed in r²SCAN in a larger one too. No clearly lower state came of that.", "An electron that might trap itself beside it wasn't sought.", "Only the nearest neighbours are listed, so longer bonds may be left out.", "Every value leaves out spin–orbit coupling, which in r²SCAN hardly changes the host's gap.", "The host was relaxed with its symmetry kept. On a coarser k-mesh that both codes took, VASP's gap with the supercell's PAW files differs from our DFT code's in HSE06 by −0.085 eV (−2.1%), and in DD-RSH-CAM by −0.088 eV (−1.8%). The conduction-band bottom is set by our DFT code's gap, so depths below it from VASP's cells would change by as much against VASP's own.", "DD-RSH-CAM's share of exact exchange comes from the electronic permittivity in r²SCAN, and wasn't made self-consistent. Fitted to the screening in the random-phase approximation on r²SCAN's bands, its inverse range is 1.41 Å⁻¹.", "The search can still miss a lower structure. In 91 settled defects of a random sample, twelve further random starting structures at each charge that they held lowered the least energy at some Fermi level by over 0.1 eV in 11, in r²SCAN's first supercell. The median of those falls was 0.4 eV (17% of the gap), and the largest 1.9 eV. Counting unstable charges too, 27 of 424 states fell by over 0.1 eV. This record's values include no such further random structures.", "At a charge of +3, the stage with random starts replaced the search's earlier state, for a gain of under 0.5 eV. That earlier state may not have gone on to any larger supercell or hybrid, where it could be the lower. ", "To scale any error here, 0.1 eV is 2.5% of this crystal's gap in HSE06. The tests and other runs of ours that the methods' notes cite mostly used earlier builds of the programs."], "on r²SCAN": ["Aligned by the mean electrostatic potential, HSE06's valence-band top lies 0.70 eV below r²SCAN's, and its conduction-band bottom 0.35 eV above r²SCAN's, whose gap is 3.01 eV with the supercell's settings. Unless it is said below, a deep level stays put while those edges move, so its depth changes by that edge's shift.", "With r²SCAN, VASP also relaxed the states that are stable or nearly so in a larger supercell, of 168 atoms whose images lie 12.8 Å apart, and corrected them likewise. That changed their energies by +0.62 eV at +4, +0.23 eV at +3, +0.10 eV at +2, −0.05 eV at +1, 0.00 eV at 0, +0.07 eV at −1, +0.10 eV at −2 and +0.21 eV at −3. The results include those changes, while the structures and the relaxation that follows a capture are the first cell's. Any other charge takes the change of the nearest one that was repeated. Counting from the valence-band top, the first cell alone gave (+4/+2) at 0.96 eV; (+2/0) at 1.13 eV; (0/−1) at 2.84 eV; (−1/−2) at 3.43 eV; (−2/−3) at 3.75 eV. Not all of that is settled. A still larger cell might move (+4/+2) and (−2/−3) by up to as much again, either way.", "At a charge of 0, it has 5 O at 1.67 to 2.05 Å, where Nb had 5 O at 1.80 to 2.13 Å. At a charge of −1, with one unpaired electron and 78% of the atoms' spin on one V, it has 5 O at 1.67 to 2.03 Å, where Nb had 5 O at 1.80 to 2.13 Å. At a charge of +2, it has 5 O at 1.66 to 2.07 Å, where Nb had 5 O at 1.80 to 2.13 Å, and one O atom has moved 0.7 Å off its site, and two O have formed a bond of 1.49 Å. At a charge of −2, with two unpaired electrons and 74% of the atoms' spin on one V, it has 6 O at 1.83 to 2.14 Å, where Nb had 6 O at 1.80 to 2.22 Å. At a charge of −3, with three unpaired electrons and 59% of the atoms' spin on one V, it has 6 O at 1.91 to 2.11 Å, where Nb had 6 O at 1.80 to 2.22 Å.", "At a charge of −1 the defect can capture a hole from the valence-band top, which frees 2.91 eV. The atoms then move, by 1.6 amu^½ Å in mass-weighted distance, and give 0.79 eV to phonons, so the emission peaks at 2.12 eV. Of that relaxation, 0.27 eV is the correction for the cell's size, mostly for the ions' polarisation beyond it. The motion and its forces are only those within the cell. By the forces that set off that motion, the phonons' mean energy is 82 meV, and so the Huang–Rhys factor is 9.6. That makes the band 0.60 eV wide at half its height in the cold, and 0.63 eV at 300 K. The two states' parabolas cross 1.4 eV up, which is the classical barrier to capture without light. Any error in HSE06's gap passes into these energies. Stiff modes rule the phonons' mean energy, so the Huang–Rhys factor is a lower bound. This isn't the light of a transition within V's own d or f shells, which wasn't calculated. The hole is taken from its band's edge, though by this method it first traps itself in this crystal, by 0.42 eV, which would lower the zero-phonon line by as much. In our tests of an earlier version of this method in GaN, emission peaks were 0.15 to 0.9 eV too low, or 4 to 26% of its gap.", "Where V has a partly filled d or f shell, its levels are less sure, since r²SCAN misplaces such a shell. That near the conduction-band bottom, and at so high a charge, (−2/−3) may not lie in the gap at all, given the error of the correction for the cell's size.", "The charge +1 misses being stable by 0.52 eV. But its hole is taken to move with the valence-band top from r²SCAN to HSE06, which adds 0.70 eV, while those at +2 aren't, with much the same bonds to the guest. So it may be stable, and its energy and levels aren't settled. At a charge of +4, some of the holes are in a bond between the host's own O atoms. In r²SCAN the lowest such bond that we found in the perfect crystal, calculated likewise, has its own level (+2/0) 0.82 eV above the valence-band top. The defect's state in r²SCAN lies 0.24 eV higher than it would with such holes in such bonds far away, so they are taken as the host's, and that method counts no charge from +4 up. Whether a charge more positive than 0 is stable isn't known, since that turns on an energy that this method can't give.", "These numbers aren't settled, and are only for information. With the Fermi level at the valence-band top, the formation energy came out at −2.65 eV at a charge of +4, −1.92 eV at +3, −1.25 eV at +2 and 0.35 eV at +1. A localised carrier's energy is from an orbital of the distorted cell without it, and moves with its band edge from r²SCAN to HSE06. Counted from the valence-band top, the runs put the level (+4/+2) at 0.70 eV and the level (+2/0) at 1.08 eV.", "No formation energy is given at a charge of −4, where the spin that lay lowest in PBEsol had some of its charge in a band, so that the one that was kept may be an excited state.", "O₂ is taken as no richer than at 1000 K and 1 bar, and all else is at 0 K. With the Fermi level less than 0.42 eV below the conduction-band bottom its energy is below zero, so it would form until it had pushed the Fermi level back.", "The level (−2/−3) lies inside r²SCAN's own conduction band, and would leave the gap if it moved with that edge to HSE06's. In such a compound of Nb, HSE06's gap may be too wide as well as too narrow, and the levels' depths err with it. The edges' error also passes into the formation energies of charged states, and of those with a shallow or localised carrier.", "The chemical potentials rest on energies at 0 K in r²SCAN, by our DFT code, of the elements, the host and any competing phases, each relaxed within its symmetry and searched for lower magnetic states in small cells. Those phases were picked from lists of known and predicted crystals by earlier calculations and learned potentials' estimates, so one may have been missed. Unmeasured cells that seem to be only the host with a little of the guest weren't counted.", "The formation energy depends only on the difference between the two chemical potentials, and other pairs may give the same.", "The potentials depend on a compound of which our lists have no measured structure. If it isn't really so stable, the defect would usually cost less.", "This V has no valence electron left to give once the defect's charge is 0, so at +2 the further holes are on the host's atoms."], "on HSE06": ["Our DFT code then relaxed the perfect cell and eleven of the defect's structures in HSE06, on the same lattice. The perfect cell's atoms moved by up to 0.11 Å, which gained 1.05 eV, and the defect's structures were given the same moves beforehand. The valence-band top and the gap of 4.08 eV are HSE06's by our DFT code for the crystal's own cell, whose atoms were relaxed likewise, but on a k-mesh and with its symmetry kept. That widened the gap by 0.02 eV.", "At a charge of +4, some of the holes are in a bond between the host's own O atoms. In HSE06 the lowest such bond that we found in the perfect crystal, calculated likewise, has its own level (+2/0) 0.92 eV above the valence-band top. The defect's state in HSE06 lies 0.11 eV higher than it would with such holes in such bonds far away, so they are taken as the host's, and that method counts no charge from +4 up. Whether a charge more positive than +2 is stable isn't known.", "At each structure's end our DFT code searched for a lower electronic state, with the net spin free. The atoms were held in that search, so it can miss a state that is lower only once they have moved. For the states that count it found none more than 0.03 eV lower.", "With r²SCAN, VASP also relaxed the states that are stable or nearly so in a larger supercell, of 168 atoms whose images lie 12.8 Å apart, and corrected them likewise. That changed their energies by +0.62 eV at +4, +0.23 eV at +3, +0.10 eV at +2, −0.05 eV at +1, 0.00 eV at 0, +0.07 eV at −1, +0.10 eV at −2 and +0.21 eV at −3. HSE06 wasn't run in that cell, and its energies at those charges are given the same changes. A still larger cell might move a level by up to as much again, either way. Any other charge takes the change of the nearest one that was repeated.", "As the Fermi level rises through the gap, the defect's charge seems to go from +4 to +2, then 0, then −1, then −2. (+4/+2) isn't settled, and came out 0.86 eV above the valence-band top and 3.22 eV below the conduction-band bottom. It takes more than one electron at once, but there the charge +3 lies 0.04 eV higher, so near that a negative U isn't shown. (+2/0) lies 1.21 eV above the valence-band top and 2.87 eV below the conduction-band bottom. It takes more than one electron at once (negative U), and there the charge +1 lies 0.44 eV higher. (0/−1) lies 2.38 eV above the valence-band top and 1.70 eV below the conduction-band bottom. (−1/−2) lies 3.18 eV above the valence-band top and 0.90 eV below the conduction-band bottom.", "Counting from the valence-band top, the study from r²SCAN's energies, in HSE06's gap of 4.06 eV on r²SCAN's structure, has (+4/+2) at 0.70 eV; (+2/0) at 1.08 eV; (0/−1) at 2.91 eV; (−1/−2) at 3.47 eV; (−2/−3) at 3.87 eV. Not all of that study's levels are settled.", "At a charge of 0, it has 5 O at 1.61 to 2.09 Å, where Nb had 5 O at 1.76 to 2.13 Å. At a charge of −1, with one unpaired electron and 82% of the atoms' spin on one V, it has 5 O at 1.63 to 2.07 Å, where Nb had 5 O at 1.76 to 2.13 Å. At a charge of +2, it has 5 O at 1.60 to 2.05 Å, where Nb had 5 O at 1.76 to 2.13 Å, and one O atom has moved 0.7 Å off its site, and two O have formed a bond of 1.44 Å. At a charge of −2, with two unpaired electrons and 89% of the atoms' spin on one V, it has 6 O at 1.90 to 2.10 Å, where Nb had 6 O at 1.76 to 2.22 Å. At a charge of +4, it has 5 O at 1.59 to 2.08 Å, where Nb had 5 O at 1.76 to 2.13 Å, and lies 0.4 Å off the site, and one O atom has moved 1.4 Å off its site, and two O have formed a bond of 1.41 Å.", "In HSE06 some of the charge is in a band at a charge of −3 and −4, so those are left out.", "The defect's own relaxation in HSE06 gained 0.18 eV at +4, 0.13 eV at +3, 0.12 eV at +2, 0.59 eV at +1, 0.04 eV at 0, 0.09 eV at −1 and 0.23 eV at −2.", "At a charge of −1 the defect can capture a hole from the valence-band top, which frees 2.38 eV. The atoms then move, by 1.9 amu^½ Å in mass-weighted distance, and give 1.12 eV to phonons, so the emission peaks at 1.27 eV. Of that relaxation, 0.29 eV is the correction for the cell's size, mostly for the ions' polarisation beyond it. The motion and its forces are only those within the cell. By the forces that set off that motion, the phonons' mean energy is 82 meV, and so the Huang–Rhys factor is 14. That makes the band 0.71 eV wide at half its height in the cold, and 0.74 eV at 300 K. The two states' parabolas cross 0.36 eV up, which is the classical barrier to capture without light. Any error in HSE06's gap passes into these energies. Stiff modes rule the phonons' mean energy, so the Huang–Rhys factor is a lower bound. This isn't the light of a transition within V's own d or f shells, which wasn't calculated. This hybrid's light, as it's calculated here, wasn't checked against measurement.", "Where V has a partly filled d or f shell, its levels are less sure, since its starting structures and spins come from semilocal functionals, and a hybrid too can misplace such a shell.", "In the study in r²SCAN, but for the move of the valence-band top to HSE06's, the last hole at a charge of +2 is bound hardly more deeply, if at all, than one that traps itself in the perfect crystal, which gains 0.42 eV with its self-interaction avoided. So it may belong or pass to the host, and that charge may not be stable. In such a compound of Nb, HSE06's gap may be too wide as well as too narrow, and the levels' depths err with it.", "At a charge of +2, some of the holes are in a bond between the host's own O atoms. In HSE06 the lowest such bond that we found in the perfect crystal, calculated likewise, has its own level (+2/0) 0.92 eV above the valence-band top. To move two of the defect's holes into one far away would cost 0.58 eV at +2.", "This V has no valence electron left to give once the defect's charge is 0, so at +2 and +4 the further holes are on the host's atoms."], "on DD-RSH-CAM": ["Our DFT code then relaxed the perfect cell and eleven of the defect's structures in DD-RSH-CAM, on the same lattice. The perfect cell's atoms moved by up to 0.15 Å, which gained 1.88 eV, and the defect's structures were given the same moves beforehand. The valence-band top and the gap of 4.82 eV are DD-RSH-CAM's by our DFT code for the crystal's own cell, whose atoms were relaxed likewise, but on a k-mesh and with its symmetry kept. That hardly changed the gap. DD-RSH-CAM's share of exact exchange falls from 100% at short range to 18% at long range, which is the inverse of the crystal's electronic permittivity, and is half way between at 0.3 Å. Where a band edge is made of d levels whose shell isn't full, DD-RSH-CAM's gap can be far too wide: by 1 to 3 eV in the monoxides from MnO to NiO (Liu et al., 2020, J. Phys.: Condens. Matter 32, 015502). In our tests it is 0.7 eV too wide in TiO₂, whose shell is empty, and in LiCoO₂, whose cobalt has no moment, it is 6.5 eV where HSE06 gives 4.2.", "A charge of −4 isn't counted, since its last carriers may belong to the host, and stay near the defect only in so small a cell. But it may be a real state of the defect.", "At a charge of +4, some of the holes are in a bond between the host's own O atoms. In DD-RSH-CAM the lowest such bond that we found in the perfect crystal, calculated likewise, has its own level (+2/0) 1.52 eV above the valence-band top. The defect's state in DD-RSH-CAM lies 0.07 eV higher than it would with such holes in such bonds far away, so they are taken as the host's, and that method counts no charge from +4 up. Whether a charge more positive than +3 is stable isn't known.", "At each structure's end our DFT code searched for a lower electronic state, with the net spin free. The atoms were held in that search, so it can miss a state that is lower only once they have moved. For the states that count it found none more than 0.03 eV lower.", "With r²SCAN, VASP also relaxed the states that are stable or nearly so in a larger supercell, of 168 atoms whose images lie 12.8 Å apart, and corrected them likewise. That changed their energies by +0.62 eV at +4, +0.23 eV at +3, +0.10 eV at +2, −0.05 eV at +1, 0.00 eV at 0, +0.07 eV at −1, +0.10 eV at −2 and +0.21 eV at −3. DD-RSH-CAM wasn't run in that cell, and its energies at those charges are given the same changes. A still larger cell might move a level by up to as much again, either way. Any other charge takes the change of the nearest one that was repeated.", "As the Fermi level rises through the gap, the defect's charge seems to go from +4 to +3, then +2, then 0, then −1, then −2, then −4. (+4/+3) isn't settled, and came out 1.43 eV above the valence-band top and 3.38 eV below the conduction-band bottom. (+3/+2) isn't settled, and came out 1.52 eV above the valence-band top and 3.29 eV below the conduction-band bottom. (+2/0) isn't settled, and came out 1.84 eV above the valence-band top and 2.97 eV below the conduction-band bottom. It takes more than one electron at once (negative U), and there the charge +1 lies 0.25 eV higher. (0/−1) isn't settled, and came out 2.28 eV above the valence-band top and 2.53 eV below the conduction-band bottom. (−1/−2) isn't settled, and came out 3.14 eV above the valence-band top and 1.68 eV below the conduction-band bottom. (−2/−4) isn't settled: at a charge of −3, a further hole may well be held like the one before it, but this method can't show by how much. Whatever that state's energy, the charges −2 and −4 cross 4.66 eV above the valence-band top and 0.15 eV below the conduction-band bottom. The charge of −2 may not be stable at all, since the state at a charge of −3 may lie lower.", "Counting from the valence-band top, the study from r²SCAN's energies, in HSE06's gap of 4.1 eV, has (+4/+2) at 0.70 eV; (+2/0) at 1.08 eV; (0/−1) at 2.91 eV; (−1/−2) at 3.47 eV; (−2/−3) at 3.87 eV. That puts (+4/+2) 3.36 eV, (+2/0) 2.98 eV, (0/−1) 1.15 eV, (−1/−2) 0.60 eV and (−2/−3) 0.19 eV below HSE06's conduction-band bottom. Not all of that study's levels are settled.", "At a charge of 0, it has 5 O at 1.59 to 2.08 Å, where Nb had 5 O at 1.75 to 2.12 Å. At a charge of −1, with one unpaired electron and 82% of the atoms' spin on one V, it has 5 O at 1.63 to 2.06 Å, where Nb had 5 O at 1.75 to 2.12 Å. At a charge of −2, with two unpaired electrons and 91% of the atoms' spin on one V, it has 6 O at 1.92 to 2.12 Å, where Nb had 6 O at 1.75 to 2.21 Å. At a charge of +3, with one unpaired electron and 91% of the atoms' spin on two O, it has 5 O at 1.69 to 2.02 Å, where Nb had 5 O at 1.75 to 2.12 Å (of which 1 O is now 2.19 Å away), and lies 0.6 Å off the site, and one O atom has moved 1.4 Å off its site, and two O have formed a bond of 1.27 Å.", "In DD-RSH-CAM some of the charge is in a band at a charge of −3, so that state is left out.", "The defect's own relaxation in DD-RSH-CAM gained 0.33 eV at +4, 0.24 eV at +3, 0.21 eV at +2, 0.22 eV at +1, 0.05 eV at 0, 0.12 eV at −1, 0.39 eV at −2 and 0.69 eV at −4.", "The following capture's numbers are only for information, and aren't settled, since its level isn't. At a charge of 0 the defect can capture an electron from the conduction-band bottom, which frees 2.53 eV. The atoms then move, by 2.0 amu^½ Å in mass-weighted distance, and give 1.50 eV to phonons, so the emission peaks at 1.04 eV. Of that relaxation, 0.36 eV is the correction for the cell's size, mostly for the ions' polarisation beyond it. The motion and its forces are only those within the cell. By the forces that set off that motion, the phonons' mean energy is 88 meV, and so the Huang–Rhys factor is 17. That makes the band 0.86 eV wide at half its height in the cold, and 0.88 eV at 300 K. The two states' parabolas cross 0.18 eV up, which is the classical barrier to capture without light. Any error in DD-RSH-CAM's gap passes into these energies.", "Where V has a partly filled d or f shell, its levels are less sure, since its starting structures and spins come from semilocal functionals, and a hybrid too can misplace such a shell.", "These further numbers aren't settled. A state at a charge of −3 isn't counted, since some of the charge is in a band. Another state at a charge of −4 isn't counted, since a carrier has a wide orbital, which in so small a cell gains too much by exchange with itself. If they are counted, then by DD-RSH-CAM's own states, at +4, +3, +2, +1, 0, −1, −2, −3 and −4, the metastable (−3/−4) lies 0.41 eV below the conduction-band bottom, and (−2/−4) lies 0.26 eV below the conduction-band bottom. The energy of so spread an electron depends on the cell. At its one k-point, the perfect crystal's lowest empty level lies 0.21 eV above the conduction-band bottom, and the electron gains up to 0.34 eV by exchange with itself.", "The search can miss holes that are trapped on separate anions, and the hybrid was given a further start for them only where its notes say so, on one choice of atoms. So a state with several holes may lie lower than any here, by some tenths of an eV or more, which would move or add levels on the valence band's side.", "At a charge of +3 or +2, some of the holes are in a bond between the host's own O atoms. In DD-RSH-CAM the lowest such bond that we found in the perfect crystal, calculated likewise, has its own level (+2/0) 1.52 eV above the valence-band top.", "This V has no valence electron left to give once the defect's charge is 0, so at +2 the further holes are on the host's atoms."]}, "run_times": ["HSE06 single point, with a search for lower states, in our DFT code, 2 runs (70 atoms): 132 to 276 s each on 8 vCPUs (AMD EPYC, Intel Xeon).", "HSE06 relaxation, with a search for lower states, in our DFT code, 12 runs (70 atoms): 216 to 5,816 s each on 8 vCPUs (AMD EPYC, Intel Xeon).", "HSE06 band edges of the host in our DFT code (14 atoms): 23 s on 16 vCPUs (AMD EPYC).", "HSE06 relaxation of the host's own cell in our DFT code (14 atoms): 71 s on 8 vCPUs (AMD EPYC).", "HSE06 band edges of the host in our DFT code (14 atoms): 105 s on 8 vCPUs (Intel Xeon).", "DD-RSH-CAM single point, with a search for lower states, in our DFT code, 2 runs (70 atoms): 458 to 726 s each on 8 vCPUs (AMD EPYC).", "DD-RSH-CAM relaxation, with a search for lower states, in our DFT code, 12 runs (70 atoms): 336 to 13,252 s each on 8 vCPUs (AMD EPYC, Intel Xeon).", "DD-RSH-CAM band edges of the host in our DFT code (14 atoms): 26 s on 16 vCPUs (AMD EPYC).", "DD-RSH-CAM relaxation of the host's own cell in our DFT code (14 atoms): 243 s on 8 vCPUs (Intel Xeon).", "DD-RSH-CAM band edges of the host in our DFT code (14 atoms): 176 s on 8 vCPUs (Intel Xeon).", "HSE06 single point of a reference in our DFT code, 2 runs (1 atoms): 20 to 21 s each on 8 vCPUs (AMD EPYC).", "r²SCAN single point, with a search for lower states, in our DFT code, 7 runs (70 atoms): 64 to 222 s each on 8 vCPUs (AMD EPYC, Intel Xeon).", "r²SCAN single point of a reference in our DFT code, 2 runs (1 atoms): 3 to 5 s each on 8 vCPUs (AMD EPYC).", "G₀W₀ of the host in our DFT code (14 atoms): 17 s on 16 vCPUs (AMD EPYC).", "G₀W₀ of a doped supercell in our DFT code, 3 runs (70 atoms): 51 to 53 s each on 16 vCPUs (AMD EPYC)."]}